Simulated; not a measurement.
{"formula": "Ba2SrZn3F12", "space_group": "R-3m", "property": "electric field gradients and quadrupole couplings", "method": {"name": "r²SCAN", "program": "dft", "known_error": "In our tests on 74 crystals, 83 quadrupole couplings of various elements lay typically 10% from the measured ones, and within 25% four times in five, though small ones can be far off."}, "notes": ["The gradients are for atoms at rest. Vzz is the tensor's principal value of largest size. A coupling is the size of eQVzz/h, for the isotope's tabulated quadrupole moment Q (Stone, IAEA, INDC(NDS)-0833, 2021). A site's number counts its element's sites in the structure's order.", "The remaining notes are on the crystal's structure and ground state.", "The gap of a halide in r²SCAN is typically 25 to 35% too narrow, by our tests."], "caution": "Some of these results are doubtful; see the notes after them.", "structure": {"cell": {"a": 7.326, "c": 16.878}, "sites": [["Ba", "6c", 0, 0, 0.3885], ["Sr", "3a", 0, 0, 0], ["Zn", "9d", 0.5, 0, 0.5], ["F", "18h", 0.1363, 0.8637, 0.1372], ["F", "18h", 0.141, 0.859, 0.7153]], "relaxed_in": "r²SCAN", "starting_structure": "a calculated one from the Alexandria database"}, "values": {"sites": {"Ba": {"Vzz_1e21_V_per_m2": -2.56, "asymmetry": 0.0, "isotope": "137Ba", "quadrupole_coupling_size_MHz": 14.6, "highest_NQR_line_MHz": 7.31}, "Sr": {"Vzz_1e21_V_per_m2": 7.63, "asymmetry": 0.0, "isotope": "87Sr", "quadrupole_coupling_size_MHz": 56.3, "highest_NQR_line_MHz": 9.38}, "Zn": {"Vzz_1e21_V_per_m2": 3.4, "asymmetry": 0.27, "Vzz_axis": "at 58° to its shortest bond (to F)", "isotope": "67Zn", "quadrupole_coupling_size_MHz": 10.0, "highest_NQR_line_MHz": 2.97}, "F1": {"Vzz_1e21_V_per_m2": 4.3, "asymmetry": 0.91}, "F2": {"Vzz_1e21_V_per_m2": 4.9, "asymmetry": 0.33}}}, "ground_state": {"method": "r²SCAN", "program": "dft", "energy_above_hull_meV_per_atom": 70, "magnetic_order": "none"}, "notes_on_the_results": {"notes": ["Where the asymmetry is near 1, Vzz's sign and axis say little."]}, "run_times": {"this_property": ["r²SCAN single point with electric field gradients (18 atoms, 175 k-points): 17 s on 4 vCPUs (AMD EPYC)."]}}